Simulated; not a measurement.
{"formula": "SrMnCuAs2", "space_group": "I-4m2", "property": "magnetocrystalline anisotropy and orbital moments", "method": {"name": "r²SCAN with spin–orbit coupling, in the projected form, by second variation, summed by tetrahedra", "program": "dft", "known_error": "On 20 ferromagnetic metals in our tests, given their measured structures and orders, it had the measured easy direction for 16 and the anisotropy constant within a factor of two for 10, but another order can reverse its sign. r²SCAN has no unique form for spins that can tilt. On 60 random magnets with small cells, in the DFT code but with smearing, older PAW data and coarser k-meshes, the spin–orbit part in its multicollinear form, which we trust less, differed from the projected form's by a median of 21%, and had the other sign for 6. In the projected form, second variation came within 10% of self-consistent runs for 56 of the 58 of those that had both."}, "notes": ["The anisotropy is for 0 K, and includes the dipolar energy. We haven't tested the orbital moments against measurements.", "The remaining notes are on the crystal's structure and ground state.", "r²SCAN can give a metal moments that are too large, or that the real one lacks, and can choose the wrong order."], "caution": "Some of these results are doubtful; see the notes after them.", "structure": {"cell": {"a": 4.058, "c": 12.503}, "sites": [["Sr", "2a", 0, 0, 0], ["Mn", "2c", 0, 0.5, 0.25], ["Cu", "2d", 0, 0.5, 0.75], ["As", "4e", 0, 0, 0.365]], "relaxed_in": "r²SCAN", "starting_structure": "a calculated one from the Alexandria database"}, "values": {"anisotropy_constant_MJ_per_m3": -0.048, "anisotropy_energy_meV_per_magnetic_atom": -0.031, "easy_plane_at_right_angles_to": "c", "direction_is_clear_of_the_k_point_error": true, "field_that_turns_it_out_of_the_plane_T": 0.27, "spin_magnetisation_T": 0.45, "orbital_moments_μB": {"spins along c": {"Mn": 0.016, "As": 0.004}, "spins along a": {"Mn": 0.017, "As": 0.005}}}, "ground_state": {"method": "r²SCAN", "program": "dft", "energy_above_hull_meV_per_atom": 13, "magnetic_order": "ferromagnetic"}, "notes_on_the_results": {"notes": ["Spin–orbit coupling is added to the collinear state by second variation. In r²SCAN the spin moments within atomic spheres are Sr 0.04, Mn 3.80, As −0.08 μB.", "The spins lie in the plane at right angles to c. Along c they cost 0.0308 meV per magnetic atom more, so K = −0.048 MJ/m³, to within about 0.014 from the k-points and how they are summed.", "In meV per magnetic atom, the energy along a less that along c is made of +0.0044 from spin–orbit coupling in second variation with smearing, −0.0062 from removing the smearing and −0.0290 from the dipolar fields between the atoms (without a sample's shape). Half the change in each element's spin–orbit energy is Sr −0.0117, Mn +0.0608, Cu −0.0364, As −0.0087. That splits what two elements cause together equally between them, and would add up to the first part if second order were exact. The shares leave out what removing the smearing adds, so they are at best a rough guide to which element causes the anisotropy.", "Orbital moments are means over a site's atoms, projected on orthogonalised (Löwdin) atomic orbitals, in second variation, and positive where parallel to the atom's spin.", "As a magnet it has no easy axis, and so no magnetic hardness.", "The elements' parts nearly cancel, so second variation may be far off a self-consistent result.", "The dipolar part is summed over the spin density of the run without spin–orbit coupling. It leaves out each atom's field on itself, taking an atom to be all the points that lie nearest to it. With touching spheres as the atoms, it would be −0.0249 meV per magnetic atom, in place of −0.0290.", "In its projected form, r²SCAN sees the spin density only along the direction that is being tested, so a tilt of the spins away from that direction has no exchange field.", "The finest k-mesh has 13,122 points. The directions' energies are summed on it by tetrahedra, which have no smearing but converge more slowly with the k-mesh. The density, the spin and orbital moments and the elements' shares have a Gaussian smearing of 0.1 eV. The PAW data and the cutoff, of 528 eV, are the defaults of the DFT code."]}, "run_times": {"this_property": ["r²SCAN single point (5 atoms, 486 k-points, spin-polarised): 23 s on 4 vCPUs (Intel Xeon).", "NumPy and SciPy, dipolar sum over the spin density: 2 s on 4 vCPUs (Intel Xeon).", "r²SCAN single point with force-theorem magnetic anisotropy, continued from the converged state, 2 runs (5 atoms, 486 k-points, spin-polarised): 2.5 min (3,888-point k-mesh for the non-self-consistent bands) and 5.2 min (13,122-point k-mesh for the non-self-consistent bands) on 4 vCPUs (Intel Xeon).", "Together these used 33 vCPU-minutes."]}}